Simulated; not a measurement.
{"formula": "LaYMn2Si2C", "space_group": "Cm", "property": "magnetocrystalline anisotropy and orbital moments", "method": {"name": "r²SCAN with spin–orbit coupling, in the projected form, by second variation, summed by tetrahedra, without the spins' canting", "program": "dft", "known_error": "On 20 ferromagnetic metals in our tests, given their measured structures and orders, it had the measured easy direction for 16 and the anisotropy constant within a factor of two for 10, but another order can reverse its sign. r²SCAN has no unique form for spins that can tilt. On 60 random magnets with small cells, in the DFT code but with smearing, older PAW data and coarser k-meshes, the spin–orbit part in its multicollinear form, which we trust less, differed from the projected form's by a median of 21%, and had the other sign for 6."}, "notes": ["These values belong to the calculated collinear order, which may well not be the real one, and another order would have others.", "The anisotropy is for 0 K, and includes the dipolar energy. We haven't tested the orbital moments against measurements.", "The remaining notes are on the crystal's structure and ground state.", "r²SCAN can give a metal moments that are too large, or that the real one lacks, and can choose the wrong order."], "structure": {"cell": {"a": 11.115, "b": 4.036, "c": 7.163, "beta": 129.49}, "sites": [["La", "2a", 0, 0, 0], ["Y", "2a", 0.1315, 0, 0.5821], ["Mn", "2a", 0.3676, 0, 0.2101], ["Mn", "2a", 0.7712, 0, 0.381], ["Si", "2a", 0.4243, 0, 0.6033], ["Si", "2a", 0.7092, 0, -0.0236], ["C", "2a", 0.5742, 0, 0.3118]], "relaxed_in": "r²SCAN", "starting_structure": "a calculated one from the Open Quantum Materials Database"}, "values": {"anisotropy_constant_MJ_per_m3": 0.096, "anisotropy_energy_meV_per_magnetic_atom": 0.037, "easy_axis": "[0.87 0 1]", "hard_axis": "[−0.13 0 1]", "direction_is_clear_of_the_k_point_error": true, "orbital_moments_μB": {"spins along [0.87 0 1]": {"Mn1": 0.01, "Mn2": 0.006}, "spins along b": {"Mn1": 0.006, "Mn2": 0.005}}}, "ground_state": {"method": "r²SCAN", "program": "dft", "energy_above_hull_meV_per_atom": 25, "magnetic_order": "ferrimagnetic"}, "notes_on_the_results": {"notes": ["In the calculated order, spins are opposed in all of the Mn1–Mn2 pairs at 2.90 Å and in all at 3.83 Å. An element's sites are numbered as they come in the structure. The real crystal's pattern can be another.", "Spin–orbit coupling is added to the collinear state by second variation. In r²SCAN the spin moments within atomic spheres are Mn1 2.68, Mn2 −2.66 μB.", "The easiest direction is [0.87 0 1]. Spins along b cost 0.0372 meV per magnetic atom more, and along [−0.13 0 1], the hardest, 0.0991. The barrier between the first two is K = 0.096 MJ/m³, to within about 0.028 from the k-points and how they are summed.", "In meV per magnetic atom, the energy along b less that along [0.87 0 1] is made of +0.0292 from spin–orbit coupling in second variation with smearing, +0.0014 from removing the smearing and +0.0066 from the dipolar fields between the atoms (without a sample's shape). Half the change in each element's spin–orbit energy is La +0.0481, Y +0.0280, Mn −0.0476, Si −0.0037, C +0.0024. That splits what two elements cause together equally between them, and would add up to the first part if second order were exact.", "Orbital moments are means over a site's atoms, projected on orthogonalised (Löwdin) atomic orbitals, in second variation, and positive where parallel to the atom's spin.", "The dipolar part is summed over the spin density of the run without spin–orbit coupling. It leaves out each atom's field on itself, taking an atom to be all the points that lie nearest to it. With touching spheres as the atoms, it would be −0.0038 meV per magnetic atom, in place of +0.0066.", "In its projected form, r²SCAN sees the spin density only along the direction that is being tested, so a tilt of the spins away from that direction has no exchange field. Symmetry lets the spins cant when they lie along some of these directions. The projected form leaves out the energy of that canting, which can exceed the whole anisotropy, and reverse its sign.", "The finest k-mesh has 2,880 points. The directions' energies are summed on it by tetrahedra, which have no smearing but converge more slowly with the k-mesh. The density, the spin and orbital moments and the elements' shares have a Gaussian smearing of 0.1 eV. The PAW data and the cutoff, of 528 eV, are the defaults of the DFT code.", "The remaining notes are on the crystal's structure and ground state.", "Its opposed Mn moments are equal, as in an antiferromagnet, and it counts as ferrimagnetic only because no symmetry relates their sites."]}, "run_times": {"this_property": ["r²SCAN single point (7 atoms, 360 k-points, spin-polarised): 2.5 min on 4 vCPUs (Intel Xeon).", "NumPy and SciPy, dipolar sum over the spin density: 9 s on 4 vCPUs (Intel Xeon).", "r²SCAN single point with force-theorem magnetic anisotropy, continued from the converged state (7 atoms, 360 k-points, 2,880-point k-mesh for the non-self-consistent bands, spin-polarised): 20 min on 4 vCPUs (Intel Xeon).", "Together these used 92 vCPU-minutes."]}}